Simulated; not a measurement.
{"formula": "Sc4TiN5", "space_group": "I4/mmm", "property": "phonon-limited electrical resistivity", "method": {"name": "Harmonic phonons and their coupling to the electrons by linear response in r²SCAN, without spin–orbit coupling, and then the Boltzmann equation, whose result our own script scales to the converged plasma energy", "program": "dft", "known_error": "In our tests it gave 0.35 to 1.6 times the measured resistivities of 37 compounds, and typically 0.85 times."}, "notes": ["The mesh of phonons stands for a supercell 16 Å wide. The electrons' smearing of 0.4 eV, with which the phonons were calculated, can hide a weak charge-density wave. For the sums over the Fermi surface, the phonons and their coupling were interpolated onto a much denser mesh.", "The resistivity that is given without an axis is the inverse of the conductivity's mean over directions, the mean free path is a mean too, and the plasma energy a root mean square.", "In our tests on 20 superconductors, λ in r²SCAN was typically 1.5 times the value inferred from experiment."], "caution": "Some of these results are doubtful; see the notes after them.", "structure": {"cell": {"a": 3.143, "c": 22.159}, "sites": [["Sc", "4e", 0, 0, 0.1994], ["Sc", "4e", 0, 0, 0.4021], ["Ti", "2a", 0, 0, 0], ["N", "2b", 0, 0, 0.5], ["N", "4e", 0, 0, 0.0952], ["N", "4e", 0, 0, 0.3009]], "relaxed_in": "r²SCAN", "starting_structure": "a calculated one from the Alexandria database"}, "values": {"resistivity_300K_microohm_cm": 31, "resistivity_by_axis_300K_microohm_cm": {"a": 26, "c": 52}, "resistivity_rise_300K_percent_per_K": 0.44, "resistivity_77K_microohm_cm": 2.5, "resistivity_of_8nm_wire_along_best_of_three_axes_300K_microohm_cm": 52, "current_weighted_mean_free_path_300K_nm": 11, "drude_lifetime_300K_fs": 12, "electronic_thermal_conductivity_by_wiedemann_franz_300K_W_per_m_K": 24, "plasma_energy_eV": 3.6, "plasma_energy_by_axis_eV": {"a": 4.0, "c": 2.4}, "root_mean_square_fermi_speed_1e6_m_per_s": 0.59, "states_of_both_spins_at_fermi_level_per_eV_per_atom": 0.15, "electron_phonon_coupling_lambda": 0.4, "transport_electron_phonon_coupling": 0.55, "phonon_energy_below_which_half_of_the_transport_coupling_lies_meV": 32, "phonon_energy_below_which_half_of_the_resistivity_at_77K_lies_meV": 18}, "ground_state": {"method": "r²SCAN", "program": "dft", "energy_above_hull_meV_per_atom": 15, "magnetic_order": "none"}, "notes_on_the_results": {"notes": ["In μΩ cm, the resistivity is 1207 times the transport coupling, λ_tr, over the square of the plasma energy in eV, times 0.83 for how fully 300 K excites the phonons, and times 0.72 for the rest: the current favours the states that scatter least, and the bands change within kT of the Fermi level. The rise with temperature and the value at 77 K are by Ziman's formula, which at 77 K lay 10 to 80% above the full Boltzmann equation in our tests.", "The wire is a square one along a, the best of three directions at right angles, whose walls scatter every electron diffusely. Wires in other directions may differ: in our two tests on cubic metals, they gave up to 7% more in NiAl, and about twice as much in ReO₃.", "The mean free path isn't scaled to the converged plasma energy, and its convergence with the mesh for the Fermi surface wasn't checked. With an eighth of the points on the mesh for the Fermi surface, the resistivity comes out within 1%, and the wire's differs by 2%. The full mesh's density of states is within 3% of the converged one. The phonons' own mesh wasn't refined. The phonons were calculated directly at none of the wavevectors that would double the primitive cell, so an instability there could be missed."]}, "run_times": {"this_property": ["r²SCAN single point, 2 runs (10 atoms): 3 s (81 k-points) and 28 s (1,024 k-points) on 4 vCPUs.", "r²SCAN relaxation (10 atoms, 400 k-points, 3 steps): 8 s on 4 vCPUs (Intel Xeon 6975P-C).", "r²SCAN DFPT electron–phonon coupling with its ground state, Boltzmann resistivity and Eliashberg equations (10 atoms, 200 k-points, 25-point q-mesh, 5,400-point fine k- and q-mesh): 68 min on 60 vCPUs (Intel Xeon).", "Together these used 68 vCPU-hours."]}}